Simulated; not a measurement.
{"formula": "K3(CO3)F", "space_group": "R-3c", "property": "lattice thermal conductivity", "of": {"temperature_K": 300}, "method": {"name": "the phonons' Boltzmann equation with three-phonon, four-phonon and isotope scattering, and wave-like tunnelling between branches, on forces from r²SCAN", "program": "The DFT code, phono3py 4.13 and FourPhonon 1.3, with our own scripts for the force constants", "known_error": "In our tests near 300 K, some in PBEsol, crystals that were too anharmonic for this method or had imaginary modes came out at 0.3 to 4 times the measured value."}, "notes": ["Wavevectors q are in the reciprocal axes of the conventional cell.", "The remaining notes are on the crystal's structure and ground state.", "The gap in r²SCAN is typically 20 to 30% too narrow, by our tests."], "caution": "Some of these results are doubtful; see the notes after them.", "structure": {"cell": {"a": 7.421, "c": 16.106}, "sites": [["K", "18e", 0.4305, 0, 0.25], ["C", "6a", 0, 0, 0.25], ["O", "18e", 0.8254, 0, 0.25], ["F", "6b", 0, 0, 0]], "relaxed_in": "r²SCAN", "starting_structure": "a measured one from the Crystallography Open Database"}, "values": {"conductivity_W_per_m_K": null}, "ground_state": {"method": "r²SCAN", "program": "dft", "energy_above_hull_meV_per_atom": 3, "magnetic_order": "none"}, "notes_on_the_results": {"notes": ["The conductivity isn't settled, since the calculation gives its phonons a mean width of 18.0% of their frequencies, counting none as over 100%, which is too wide for the method, whose limit is 8%. That width may be the method's error, since the crystal has stiff bonds, with phonons up to 1455 cm⁻¹, and where such bonds swing, as in a molecular ion, this method can overstate four-phonon scattering. Without four-phonon scattering, whose calculated rates are unsure once they are so high, the mean width would be 4.3%. The fitted force constants give no imaginary phonon.", "The solution itself came to 0.76 W/(m K), as a mean over directions. That and the figures below may be far off, and count as no values. In our tests, crystals that were too anharmonic mostly came out at 0.4 to 0.9 times their measured conductivities, but CuI at 4 times. The force constants were fitted to the forces in 84 randomly displaced supercells, with Born charges found by perturbation theory with r²SCAN.", "By direction, the solution came to 0.83 W/(m K) in the plane of a and b, and 0.62 along c.", "The heat capacity is 2.00 MJ/(m³ K). In displacements as large as classical thermal motion's, the cubic forces are 16% of the harmonic ones. The strongest bonds set that figure, which says little of a loosely held atom. Over all the modes, most of which carry little heat, the phonons' widths are on average 18.0% of their frequencies, and would be 4.3% without four-phonon scattering. Four-phonon collisions make 43% of the scattering of those that carry the heat.", "Half of the heat is carried by phonons below 50 cm⁻¹, and nine tenths below 230, in a spectrum that reaches 1455 and whose widest gap runs from 304 to 680. Half is carried by free paths of over 2.0 nm, in modes that hold 1.2% of the heat capacity. Half is carried by phonons that are faster than 2.1 km/s, and half by those that live longer than 1.0 ps. These medians follow whichever modes still carry the heat, so more scattering can raise them.", "By frequency, in steps of 50 cm⁻¹ from zero, the shares of the heat are 51, 19, 8, 8, 9 and 5%. By branch, counted from the lowest at each wavevector, the first 6 carry 13, 27, 20, 2, 2 and 2%, and the other 42 together 34%.", "These are the 8 modes with the largest shares of the heat on this mesh of 441 wavevectors, each with its number of equivalent wavevectors, its frequency, speed and lifetime, and their joint share: branch 3 at q = (1/7, 0, 0), ×6, 35 cm⁻¹, 4.5 km/s, 3.1 ps, 7.0%; branch 2 at q = (1/7, 0, 0), ×6, 20 cm⁻¹, 2.7 km/s, 5.4 ps, 4.4%; branch 2 at q = (0, 1/7, 1/3), ×6, 27 cm⁻¹, 2.6 km/s, 5.8 ps, 3.8%; branch 3 at q = (1/7, 0, 1/3), ×6, 46 cm⁻¹, 4.3 km/s, 2.2 ps, 3.8%; branch 1 at q = (0, 0, 1/3), ×2, 16 cm⁻¹, 2.3 km/s, 13 ps, 2.6%; branch 2 at q = (0, 0, 1/3), ×2, 16 cm⁻¹, 2.3 km/s, 13 ps, 2.6%; branch 3 at q = (0, 1/7, 1/3), ×6, 44 cm⁻¹, 4.0 km/s, 1.6 ps, 2.4%; branch 2 at q = (1/7, 1/7, 1/3), ×12, 37 cm⁻¹, 2.4 km/s, 2.7 ps, 2.3%. The modes nearest Γ also stand for the longer waves that the mesh misses, so their shares, and those of the lowest frequencies, depend on the mesh. The four-phonon rates are sampled at random, so the lifetime and share of a mode that is scattered mostly that way can be far off.", "It would be 61% higher without four-phonon scattering, the same with one isotope of each element, and the same by relaxation times. Tunnelling between modes gives 53% of it, or 0.40 W/(m K), which is left out of the shares of the heat above. Our own correction for the longest sound waves, which phono3py's mesh samples poorly, gives 7% of the conductivity. In grains of 100 nm, whose walls scatter every phonon, it is 0.73 W/(m K), or 96% as much. That includes 0.40 W/(m K) of tunnelling, which was calculated again with the walls' scattering added to the modes' widths. Of the heat in those grains, tunnelling aside, half is carried below 54 cm⁻¹ and nine tenths below 234, and the lowest three branches carry 57%. With tunnelling, the conductivity within such a grain is 0.81 W/(m K) along a, 0.81 along b and 0.59 along c. Tunnelling isn't calculated again for the mean values without four-phonon scattering and with one isotope of each element, but is held at 0.40 W/(m K).", "By the fitted force constants, the lowest optical mode at Γ is 75 cm⁻¹, with 92% of its kinetic energy on K; and the lowest mode of the waves that double the cell, at q = (1/2, 0, 1/2), is 49 cm⁻¹, with 58% of its kinetic energy on K and 33% on O. A mode can be low because its atoms are heavy, so these shares needn't show which atom is held most loosely.", "At 300 K its phonons are strongly damped. Heat then also shifts their frequencies, which is left out, and can change the value by a third or more. The widths and the four-phonon share may be too high, and the conductivity too low, since the crystal has stiff bonds, with phonons up to 1455 cm⁻¹, and where such bonds swing, as in a molecular ion, this method can overstate four-phonon scattering.", "A separate calculation of its harmonic spectrum, by frozen waves, found no imaginary mode at its own wavevectors."]}, "run_times": {"this_property": ["Drawing of randomly displaced supercells: 1 s on 4 vCPUs (AMD EPYC).", "r²SCAN single point, 72 runs: from 5 s (64 atoms, 4 k-points) to 15 s (64 atoms, 2×2×2 k-mesh) on 16 vCPUs (AMD EPYC), summing to 12 min.", "r²SCAN single point, 16 runs: from 9 s (64 atoms, 2 k-points) to 23 s (80 atoms, 2 k-points) on 4 vCPUs (AMD EPYC), summing to 3.7 min.", "r²SCAN DFPT permittivity and Born charges with their ground state (16 atoms, 50 k-points, further k-points of its own for the field's response): 10 s on 16 vCPUs (AMD EPYC).", "phono3py and FourPhonon, phonon Boltzmann transport with three-phonon scattering and randomly sampled four-phonon processes, after a fit of force constants to given forces (16 atoms, 441 three-phonon q-points): 2.9 min on 16 vCPUs (Intel Xeon).", "Together these used 4.2 vCPU-hours."]}}